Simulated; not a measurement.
{"step": "MoO2* → MoO* + O*", "face": "Mo(111)", "about": "Part of a network of reactions for the thermal atomic layer deposition of Mo on itself. The slab was cut from the crystal at rev-vdW-DF2's lattice (a = 3.149 Å), and is 9.7 Å thick, with its lowest 50% of atoms held. In rev-vdW-DF2 its surface energy is 8% above that of the lowest face that was tried, (110). In rev-vdW-DF2's tests of this slab with Cl, CO and an adatom, a finer k-mesh than the energies' moved an energy of adsorption by up to 0.03 eV (1.5%), a wider cell (where the site was the same) by 0.010 eV (0.6%), and more held layers by 0.06 eV (3.7%), where the percentages are of those energies' mean size.", "method": "Plane-wave PAW DFT in our DFT code. rev-vdW-DF2 made the structures and vibrations, from starts that learned potentials proposed, and r²SCAN+rVV10, optB88-vdW and RPBE are single points on those structures. optB88-vdW is close kin to rev-vdW-DF2, so their agreement shows little, and RPBE has no dispersion, so it binds large fragments too weakly. A star marks what is adsorbed. Each fragment is alone in its cell on a clean face, where a film that grows is crowded and rough. Energies are electronic, with no zero-point energy unless they say so. The slab is Mo84, with its lowest 42 atoms held, in a cell of 1.20 nm² by 25 Å, with a dipole correction. Its k-mesh is 2×2 shifted for structures and 3×3 shifted for energies, which are extrapolated from a Gaussian smearing of 0.2 eV. Each energy had a search for lower electronic states. rev-vdW-DF2's also tested for a magnet, and the other methods have spin only where it found one. Wavenumbers are with the slab held still, so by the reduced mass the stretch of a bond to one of its atoms is too low, by up to about half where that atom is much the lighter. Reactants and products are each at their lowest found, and apart, from runs that aren't among those timed here. Atoms count as bonded within 1.22 times the sum of their covalent radii plus 0.1 Å, and hollows of different stacking aren't told apart.", "search": "The learned potential PET-MAD began 18 scans and 40 guesses with the bonds half made, and refined the lowest, which it also tried at 24 other places. Another learned potential climbed from 32 copies of the lowest tops. DFT tried 2 of the lowest paths, and a lower one may exist. Moves between sites and conformers are taken to be faster than the step. One calculator jumped between all these structures, which is the likely cause of any warning on its trajectory's energy.", "known_errors": ["Against 15 barriers of small molecules on Ru, Rh, Ir and NiAl, derived from measurements (three are those of functionals that match molecular beams, one of them RPBE), the mean absolute error was 0.41 eV (46% of the mean size) in rev-vdW-DF2, 0.50 (55%) in r²SCAN+rVV10, 0.35 (39%) in optB88-vdW and 0.16 (18%) in RPBE. On average rev-vdW-DF2 put the 7 from the gas 0.56 eV (77%) too low, the 5 splittings on the surface 0.29 eV (31%) too low and the 3 recombinations 0.28 eV (22%) too high. In rev-vdW-DF2, 29 differences between them of over 0.2 eV (0.87 on average) were 58% off, and 86% had the right sign. So rev-vdW-DF2 missed our pass mark (0.2 eV and 25%, with differences under 50% off and 85% right in sign). RPBE met it. Trends between faces are barely tested. No measured case had a halogen, a precursor or a large ligand, or was on Mo or a silicide.", "In all 26 whole reactions that were checked against tabulated enthalpies (of metal halides, carbonyls and RuO₄), all four methods put the way from the gaseous precursor to the film too far uphill, by a mean 1.6 to 1.9 eV a molecule (47% to 57% of the mean size). Their spread doesn't show this error, and how it's shared among the steps is unknown.", "A random 162 steps were searched again on PET-MAD alone, about three times as hard and from another seed. In rev-vdW-DF2 its top was over 0.1 eV lower (about 14% of a typical barrier) in 24, and that much higher in 11. Only 10 of the lower ones were converged saddles that lead to the products, and those were at most 0.5 eV lower.", "As a test of the program alone, VASP made r²SCAN+rVV10 single points on the same structures for 1099 steps of smaller fragments without spin. Its barriers differed from our DFT code's by a mean 0.004 eV (0.6% of their mean size), and by at most 0.03."], "outcome": "The top is a saddle that was converged on DFT's forces, with a negative curvature along its mode. DFT relaxations from its two sides gave the structures before and after it. Those could stop at 0.05 eV/Å, so either may be a shelf and no true minimum.", "top_above_the_reactants_eV": {"rev-vdW-DF2": 1.13, "r²SCAN+rVV10": 1.25, "optB88-vdW": 1.12, "RPBE": 0.93, "range": "0.32 eV, 29% of their mean size (0.13 eV without RPBE)"}, "reaction_energy_eV": {"rev-vdW-DF2": 0.47, "r²SCAN+rVV10": 0.54, "optB88-vdW": 0.49, "RPBE": 0.42, "range": "0.12 eV, 25% of their mean size (0.07 eV without RPBE)", "signs": "agree"}, "rates": {"about": "By transition-state theory, at kT/h over the highest in free energy of the top and the two sides, with no tunnelling, diffusion or count of equivalent paths. Where two fragments meet, a constant is per site, and is to be multiplied by both coverages. The adsorbate's atoms vibrate harmonically on a rigid slab, with imaginary modes and those under 50 cm⁻¹ raised to that, which understates the entropy of what is loosely bound.", "°C": [200, 300, 400], "forward": {"rev-vdW-DF2_zero_point_change_to_the_top_eV": -0.03, "rev-vdW-DF2_prefactor_over_the_top_at_300_°C_per_s": "1.1e+13", "log10_rate_constant_per_s": {"rev-vdW-DF2": [1.3, 3.4, 4.8], "r²SCAN+rVV10": [0.0, 2.3, 3.9], "optB88-vdW": [1.4, 3.5, 4.9], "RPBE": [3.4, 5.1, 6.3], "range": [3.4, 2.8, 2.4], "range_without_RPBE": [1.4, 1.2, 1.0]}}, "backward": {"rev-vdW-DF2_zero_point_change_to_the_top_eV": -0.02, "rev-vdW-DF2_prefactor_over_the_top_at_300_°C_per_s": "5.5e+12", "log10_rate_constant_per_s": {"rev-vdW-DF2": [5.8, 7.1, 7.9], "r²SCAN+rVV10": [5.3, 6.6, 7.6], "optB88-vdW": [6.2, 7.3, 8.2], "RPBE": [7.4, 8.4, 9.0], "range": [2.1, 1.8, 1.4], "range_without_RPBE": [0.9, 0.7, 0.6]}}}, "in_rev-vdW-DF2": {"apart": {"MoO2*": "Mo to 7 Mo; O to 2 Mo (×2)", "MoO*": "Mo to 7 Mo; O to 1 Mo", "O*": "O to 4 Mo"}, "along_the_path": {"before": {"eV_against_the_top_on_the_structures_mesh": -0.45, "parting_Mo1–O2_Å": 2.0, "bonded": "Mo to 7 Mo; O to 2 Mo; O to 1 Mo"}, "top": {"eV_against_the_top_on_the_structures_mesh": 0.0, "parting_Mo1–O2_Å": 2.9, "bonded": "Mo to 7 Mo; O to 2 Mo; O to 1 Mo"}, "after": {"eV_against_the_top_on_the_structures_mesh": -0.47, "parting_Mo1–O2_Å": 3.64, "bonded": "Mo to 7 Mo; O to 4 Mo; O to 1 Mo"}}, "at_the_top": {"bonds_to_the_slab_Å": {"Mo1–Mo(s)": [2.48, 2.58, 2.7, 2.74, 2.99, 3.07, 3.09], "O2–Mo(s)": [1.98, 2.01], "O3–Mo(s)": [1.9]}, "own_bonds_Å": {"Mo1–O3": 1.96}, "bader_charge_e": -1.56, "bader_charges_e": {"Mo1": 0.47, "O2": -1.03, "O3": -1.0}, "work_function_eV": {"clean": 4.27, "with_it": 4.64}, "d_band_centre_of_the_bonded_atoms_when_clean_eV": -0.17, "largest_move_of_a_slab_atom_Å": 0.19, "wavenumbers_cm-1": "84i 111 144 187 199 280 365 517 616", "structure_Å": "Mo1 0.00 0.00 0.91; O2 1.88 -2.21 1.05; O3 -1.14 -1.28 1.87; Mo(s) 0.08 -0.06 -1.56; Mo(s) 0.87 -2.51 -0.65; Mo(s) 1.82 1.91 -0.66; Mo(s) -2.48 0.44 -0.71; Mo(s) -1.66 -2.00 0.18; Mo(s) 2.57 -0.59 0.16; Mo(s) -0.75 2.33 0.10"}}, "run_times": ["a search for a fragment's poses with the learned potential PET-MAD (87 atoms): 374 s on 16 vCPUs (Intel Xeon).", "a search for a step's saddles with the learned potential PET-MAD (87 atoms): 843 s on 16 vCPUs (Intel Xeon).", "rev-vdW-DF2 search for a saddle and its ends in our DFT code, with the learned potential PET-MAD choosing the steps, 2 runs (87 atoms): 882 to 1,082 s each on 16 vCPUs (AMD EPYC, Intel Xeon).", "rev-vdW-DF2 relaxation of a slab in our DFT code (84 atoms): 71 s on 16 vCPUs (Intel Xeon).", "rev-vdW-DF2 single point on a slab in our DFT code, with a search for lower electronic states, 3 runs (84 to 87 atoms): 55 to 929 s each on 16 vCPUs (AMD EPYC, Intel Xeon).", "r²SCAN+rVV10 single point on a slab in our DFT code, with a search for lower electronic states, 2 runs (84 to 87 atoms): 183 to 415 s each on 16 vCPUs (AMD EPYC, Intel Xeon).", "optB88-vdW single point on a slab in our DFT code, with a search for lower electronic states, 2 runs (84 to 87 atoms): 72 to 81 s each on 16 vCPUs (AMD EPYC, Intel Xeon).", "RPBE single point on a slab in our DFT code, with a search for lower electronic states, 2 runs (84 to 87 atoms): 83 to 168 s each on 16 vCPUs (Intel Xeon).", "searches for saddles and their ends with a learned potential, and not DFT (87 atoms): 15 s on one shared H100.", "rev-vdW-DF2 force constants of an adsorbate by finite differences in our DFT code (87 atoms): 379 s on 16 vCPUs (AMD EPYC)."]}